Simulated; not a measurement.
{"formula": "BaRhInGe", "space_group": "P4/nmm", "property": "band gap", "method": {"name": "HSE06, without phonons or spin–orbit coupling", "program": "dft", "known_error": "In our tests HSE06 closed several narrow gaps, of up to 0.3 eV, and an optical one of 0.75 eV. A zero can also be false where the real crystal has a lower symmetry."}, "structure": {"origin_choice": 2, "cell": {"a": 4.203, "c": 12.403}, "sites": [["Ba", "2c", 0.25, 0.25, 0.2364], ["Rh", "2a", 0.75, 0.25, 0], ["In", "2b", 0.75, 0.25, 0.5], ["Ge", "2c", 0.25, 0.25, 0.8986]], "relaxed_in": "r²SCAN", "starting_structure": "a calculated one from the Alexandria database"}, "values": {"band_gap_eV": 0.0, "band_gap_with_spin_orbit_eV": null}, "ground_state": {"method": "r²SCAN", "program": "dft", "energy_above_hull_meV_per_atom": 108, "band_gap_eV": 0.0, "magnetic_order": "none"}, "notes_on_the_results": {"notes": ["HSE06 with spin–orbit coupling wasn't run, since so plain a metal would have no gap with it either."]}, "run_times": {"this_property": ["HSE06 single point with band energies (8 atoms, 147 k-points, bands at 8 k-points): 32 s on 16 vCPUs (AMD EPYC)."]}}